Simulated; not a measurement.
{"formula": "C12H14Br2N2Zn", "space_group": "C2/c", "property": "relaxed structure and formation energy", "method": {"name": "r²SCAN+rVV10", "program": "dft", "known_error": "On molecular and organic crystals with hydrogen in our tests, none with a Hubbard U, it put 14 formation energies 0.1 eV per atom below their measured enthalpies, and made volumes 5% too small, on average. Its competing phases and elements may have used any of our builds. Put on one zero, their energies agreed within 0.13 meV per atom in nine of ten, but about one magnetic run in fifty ended in another state."}, "notes": ["The hull is built from a list of measured and predicted phases of these elements, in the same method. Most of those were relaxed by a learned potential and then loosely by DFT, which in a few left the potential's cell as it was.", "The formation energy leaves out zero-point energy, which matters with so much hydrogen, and in our tests those of compounds rich in N–H bonds lay 0.06 to 0.19 eV per atom below their measured enthalpies.", "The cohesive energy is relative to free atoms, and not to free molecules.", "An organic compound can lie far above the hull and still keep, since its bonds change only over high barriers.", "The groups are judged by their atoms' distances, and leave out bonds to metals.", "A label such as H1 counts that element's sites, in the structure's order.", "The formation energy is relative to N₂ molecules, H₂ molecules, hcp Zn, graphite and solid Br₂.", "Our list of phases has no other structure of this formula, so none was compared.", "In a crystal of molecules, the gap in r²SCAN+rVV10 was typically 35 to 45% narrower than by G₀W₀ in our tests."], "structure": {"cell": {"a": 24.946, "b": 4.842, "c": 12.014, "beta": 111.37}, "sites": [["N", "8f", 0.0602, 0.1953, 0.2132], ["H", "8f", 0.0442, 0.244, 0.1242], ["H", "8f", 0.0654, 0.376, 0.2599], ["H", "8f", 0.0843, 0.1998, 0.5856], ["H", "8f", 0.1535, 0.2705, 0.4088], ["H", "8f", 0.1748, 0.4676, 0.6425], ["H", "8f", 0.2446, 0.0051, 0.4654], ["H", "8f", 0.2554, 0.3652, 0.832], ["Zn", "4e", 0, 0.9654, 0.25], ["C", "8f", 0.114, 0.0508, 0.244], ["C", "8f", 0.1196, 0.1561, 0.6687], ["C", "8f", 0.1587, 0.109, 0.351], ["C", "8f", 0.1706, 0.305, 0.7009], ["C", "8f", 0.2096, 0.0406, 0.8821], ["C", "8f", 0.2157, 0.2481, 0.8076], ["Br", "8f", 0.0488, 0.3208, 0.919]], "relaxed_in": "r²SCAN+rVV10", "before_relaxation": {"source": "a measured one from the Crystallography Open Database", "space_group": "C2/c", "cell": {"a": 25.754, "b": 4.942, "c": 12.192, "beta": 111.03}, "sites": [["N", "8f", 0.0585, 0.1809, 0.2147], ["H", "8f", 0.045, 0.231, 0.138], ["H", "8f", 0.0592, 0.334, 0.25], ["H", "8f", 0.0897, 0.1887, 0.6001], ["H", "8f", 0.1498, 0.2303, 0.3998], ["H", "8f", 0.1728, 0.42, 0.6495], ["H", "8f", 0.2328, 0.0013, 0.4475], ["H", "8f", 0.2445, 0.3269, 0.824], ["Zn", "4e", 0, 0.9492, 0.25], ["C", "8f", 0.1117, 0.0453, 0.2448], ["C", "8f", 0.1186, 0.1502, 0.6703], ["C", "8f", 0.1544, 0.1002, 0.3489], ["C", "8f", 0.1682, 0.2887, 0.7], ["C", "8f", 0.2039, 0.0379, 0.8775], ["C", "8f", 0.211, 0.2333, 0.8038], ["Br", "8f", 0.0463, 0.3259, 0.9174]]}}, "values": {"formation_energy_eV_per_atom": -0.183, "energy_above_hull_meV_per_atom": 133, "cohesive_energy_eV_per_atom": 4.68, "band_gap_eV": 4.15, "gap_is_direct": false, "least_direct_gap_eV": 4.31, "density_g_per_cm3": 2.02, "volume_Å3_per_atom": 10.9, "magnetic_order": "none", "covalent_groups_of_non_metals_per_formula_unit": {"C6H7N": 2}, "dimensions_of_bonding": 0, "is_polar": false, "nearest_neighbours_Å": {"N–H": 1.02, "H–C": 1.08, "C–C": 1.39, "N–Zn": 2.04, "Zn–Br": 2.39}, "neighbours": {"N": "2 H at 1.02 Å (107° apart), 1 C at 1.44 Å and 1 Zn at 2.04 Å (C–N–Zn 112°)", "H1 and H2": "1 N at 1.02 Å, facing 1 Br at 2.54 to 2.56 Å (N–H···Br 152 to 156°)", "H3, H4, H5, H6 and H7": "1 C at 1.08 to 1.09 Å", "Zn": "2 N at 2.04 Å (114° apart) and 2 Br at 2.39 Å [ZnN₂Br₂ tetrahedron]", "C1": "2 C at 1.39 Å and 1 N at 1.44 Å", "C2, C3, C4, C5 and C6": "1 H at 1.08 to 1.09 Å and 2 C at 1.39 Å (C–C–C 119 to 121°)", "Br": "1 Zn at 2.39 Å"}, "lowest_mixture_of_other_formulas": [{"formula": "Zn(NH3)2Br2", "space_group": "Pnma", "share_of_atoms": 0.355, "formation_energy_eV_per_atom": -0.655, "structure_is_by_analogy": true}, {"formula": "CH4", "space_group": "I-43m", "share_of_atoms": 0.323, "formation_energy_eV_per_atom": -0.258, "structure_is_from": "the Materials Project"}, {"formula": "C", "share_of_atoms": 0.323}], "energy_above_that_mixture_meV_per_atom": 133}, "measured": ["Measured at 296 K: a = 25.754 Å, b = 4.942 Å, c = 12.192 Å and β = 111.03° (Acta Crystallographica E, 2009; COD 2223784). The relaxed volume is 6.7% smaller. In the measured cell, the relaxed fractional coordinates put every atom but H within 0.14 Å of its measured place, and every H within 0.33 Å. A measured place of H is often rough, above all where it was found with X-rays, which hardly see H and put it too near the atom that it is bonded to."], "notes_on_the_results": {"notes": ["DFT reaches this structure both by itself and after a learned potential has taken the relaxation's first steps. No distortion of lower symmetry was looked for, except any that an order of spins or orbitals brings, so the crystal may be unstable against one.", "Its volume ends 7% smaller than in the measured structure from which it began. The calculation leaves out thermal and zero-point expansion.", "The strongest bonds, judged by their lengths, form separate ZnC₁₂N₂H₁₄Br₂ groups, and the shortest contact between those is H–H at 2.50 Å. Between atoms other than H it is C–C at 3.43 Å.", "No moments survive from a start with parallel spins.", "The band gap is indirect, from a point near k = (0.07, 0.47, −0.11) to Γ. The least direct gap lies at a point near k = (0.11, 0.44, −0.28). Here k is in the reciprocal axes of the conventional cell."]}, "run_times": {"relaxation_and_ground_state": ["The learned potential PET-MAD, first guess at the structure, which DFT may not use (62 atoms): 31 s on 4 vCPUs (AMD EPYC).", "r²SCAN+rVV10 single point, 2 runs (62 atoms, 15 k-points, spin-polarised): 13 s each on 16 vCPUs (AMD EPYC).", "r²SCAN+rVV10 relaxation, 3 runs (62 atoms): from 17 s (60 k-points, 2 steps) to 30 s (15 k-points, 12 steps) on 16 vCPUs (AMD EPYC), summing to 66 s.", "r²SCAN+rVV10 single point with band energies, 3 runs (62 atoms, 15 k-points): from 10 s (bands at 17 k-points) to 18 s (bands at 57 k-points) on 16 vCPUs (AMD EPYC), summing to 44 s.", "Together these used 38 vCPU-minutes."]}}